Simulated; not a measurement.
{"formula": "C12H6Li2O4", "space_group": "P2_1/c", "property": "point defect", "of": {"defect": "O vacancy", "site": ["O", "4e", 0.1005, 0.6716, 0.5683]}, "method": {"name": "r²SCAN+rVV10 supercell at one k-point, searched from several starting structures in PBEsol, corrected for its size, and set against HSE06's band edges", "program": "VASP 6.6.1, with our DFT code for the band edges and the permittivity, and pydefect 0.10.1 for the correction", "known_error": "Seven anion vacancies' levels were 0.6 eV from measured ones on average; formation energies were 0.5 eV off for Schottky and Frenkel pairs, nearly all in halides, and a like calculation of neutral oxygen vacancies was 0.8 eV off."}, "notes": ["The remaining notes are on the crystal's structure and ground state.", "The gap in r²SCAN+rVV10 is typically 20 to 30% too narrow, by our tests."], "caution": "Some of these results are doubtful; see the notes after them.", "values": {"host_band_gap_eV": 3.26, "stable_charges": [1, 0], "transition_levels": [{"charges": "+1/0", "above_valence_band_eV": 1.5, "below_conduction_band_eV": 1.77}], "formation_energy_with_fermi_level_at_valence_band_top_eV": {"+2": 1.49, "+1": 1.24, "0": 2.74}, "formation_energy_with_fermi_level_in_mid_gap_eV": 2.74, "growth_for_these_energies": {"chemical_potentials_from_elements_at_0_K_eV": {"O": -2.56}, "in_equilibrium_with": ["the phases into which the crystal would decompose, in its place", "elemental C", "solid CH₄ from the Materials Project", "solid H₂O from the Materials Project"]}, "unpaired_electrons": {"+1": 1, "0": 0}, "capture_of_a_carrier": {"charge_before": 1, "captures": "electron", "zero_phonon_line_eV": 1.77, "relaxation_energy_eV": 1.05, "mean_phonon_energy_meV": 74, "huang_rhys_factor": 14.1, "classical_barrier_to_nonradiative_capture_eV": 0.12, "emission_peak_if_radiative_eV": 0.72, "emission_width_at_300_K_eV": 0.69}}, "structure": {"cell": {"a": 10.192, "b": 5.347, "c": 8.355, "beta": 100.76}, "sites": [["Li", "4e", 0.014, 0.1144, 0.147], ["H", "4e", 0.2732, 0.1774, 0.208], ["H", "4e", 0.2979, 0.6449, 0.4416], ["H", "4e", 0.497, 0.0545, 0.1673], ["C", "4e", 0.1401, 0.611, 0.1127], ["C", "4e", 0.2713, 0.5258, 0.0759], ["C", "4e", 0.3281, 0.2032, 0.6391], ["C", "4e", 0.3415, 0.6792, 0.9892], ["C", "4e", 0.4533, 0.2288, 0.1177], ["C", "4e", 0.4711, 0.6146, 0.9668], ["O", "4e", 0.0776, 0.0351, 0.6913], ["O", "4e", 0.1005, 0.6716, 0.5683]], "relaxed_in": "r²SCAN+rVV10", "starting_structure": "a measured one from the Crystallography Open Database"}, "ground_state": {"method": "r²SCAN+rVV10", "program": "our DFT code", "energy_above_hull_meV_per_atom": 140, "magnetic_order": "none"}, "notes_on_the_results": {"notes": ["Charges from +2 to −2 were calculated, in a supercell of 96 atoms whose images lie 9.9 Å apart. There, at one mean-value k-point, away from Γ, VASP relaxed nine defect structures with PBEsol, and then, with r²SCAN+rVV10, the best at each charge that the defect held. A relaxation stops, often at its first step in the second functional, once it is predicted to gain under 4 meV more in the first or 8 meV in the second, and that gain is counted. One that runs out of steps may have up to 50 meV left. The size correction (after Kumagai and Oba) uses a static permittivity of 3.3 to 5.7 by axis. Of two sites it is on the one that is lowest at a charge of 0, by 0.12 eV in PBEsol. Its other charges were started only there, and on another site its levels may differ.", "Aligned by the mean electrostatic potential, HSE06's valence-band top lies 0.28 eV below r²SCAN+rVV10's, and its conduction-band bottom 0.34 eV above r²SCAN+rVV10's, whose gap is 2.64 eV with the supercell's settings. Unless it is said below, a deep level stays put while those edges move, so its depth changes by that edge's shift.", "At a charge of 0, its nearest C (at first 1.26 Å away) moves about 0.25 Å inwards. At a charge of +1, with one unpaired electron and 79% of the atoms' spin on one C and one O, its nearest C (at first 1.26 Å away) moves about 0.05 Å outwards.", "At a charge of +2 it or the atoms near it can rearrange, but the best such structure that was found misses being stable by 0.25 eV where it comes nearest: its nearest C (at first 1.26 Å away) moves about 0.4 Å outwards.", "By these energies the crystal can't form from H₂ and O₂ at 1000 K and 1 bar (−0.71 eV for H and −1.10 eV for O), so, of the growths that its competing phases allow, the one that needs the least of those gases is taken, whether or not it is the best. These energies put the crystal 140 meV per atom above its competing phases of other formulas, so it is taken as level with them, which narrows the chemical potentials' range or fixes them.", "At a charge of +1 the defect can capture an electron from the conduction-band bottom, which frees 1.77 eV. The atoms then move, by 2.6 amu^½ Å in mass-weighted distance, and give 1.05 eV to phonons, so the emission peaks at 0.72 eV. Of that relaxation, 0.15 eV is the correction for the cell's size, mostly for the ions' polarisation beyond it. The motion and its forces are only those within the cell. By the forces that set off that motion, the phonons' mean energy is 74 meV, and so the Huang–Rhys factor is 14. That makes the band 0.66 eV wide at half its height in the cold, and 0.69 eV at 300 K. The two states' parabolas cross 0.12 eV up, which is the classical barrier to capture without light. Any error in HSE06's gap passes into these energies. Stiff modes rule the phonons' mean energy, so the Huang–Rhys factor is a lower bound. The electron is taken from its band's edge, though by this method it first traps itself in this crystal, by perhaps 0.20 eV, which would lower the zero-phonon line by as much. In our tests in GaN, this method's emission peaks were 0.15 to 0.9 eV too low.", "No growth is in equilibrium with so unstable a crystal. Its own atoms' chemical potentials are on average 0.14 eV higher than those that are used, and one element's may be many times that, which would shift the formation energies, but not the levels.", "The size correction reaches 1.7 eV, so the energy at a charge of +2 is less sure. HSE06 often makes so wide a gap too narrow, by a few tenths of an eV or, in the widest, by over 2 eV, so levels may lie further from one edge or both than is given, and one just inside the true gap may be missed. The edges' error also passes into the formation energies of charged states, and of those with a shallow or localised carrier.", "The remaining notes are on the crystal's structure and ground state.", "Its volume ends 5% smaller than in the measured structure from which it began."]}, "run_times": {"this_property": ["Our DFT code, r²SCAN single point, 2 runs (48 atoms): 7 s (24 k-points) and 11 s (96 k-points) on 16 vCPUs (AMD EPYC).", "Our DFT code, r²SCAN single point with band energies, 3 runs (48 atoms, 24 k-points): from 14 s (bands at 48 k-points) to 15 s (bands at 74 k-points) on 16 vCPUs (AMD EPYC), summing to 43 s.", "Our DFT code, HSE06 single point with band energies (48 atoms, 30 k-points, bands at 3 k-points): 6.1 min on 16 vCPUs (Intel Xeon).", "Our DFT code, r²SCAN single point with band energies (48 atoms, 50 k-points, bands at 4 k-points): 14 s on 16 vCPUs (Intel Xeon).", "Our DFT code, r²SCAN DFPT Γ-point phonons, permittivity and Born charges with their ground state (48 atoms, 36 k-points, further k-points of its own for the field's response): 3.9 min on 16 vCPUs (Intel Xeon).", "pydefect, finite-size charge corrections, 10 runs: 2 to 4 s each on 4 vCPUs (AMD EPYC), summing to 31 s.", "Its runs, timed or not, include those on the perfect crystal, and any on an element, but not those behind its hull of competing phases."]}}